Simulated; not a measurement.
{"formula": "NaAm3TaO6", "space_group": "R-3c", "property": "orbital make-up of the electronic states", "method": {"name": "r²SCAN, with Löwdin's projections of the states", "program": "our DFT code", "known_error": "In our tests on 61 crystals, our DFT code and VASP agreed within 0.05 eV on a centre and 1 point on a share nine times in ten, but another choice of orbitals often changes a share by 10 to 60% of itself, and typically moves a centre by 0.1 eV, or by 0.3 for an early metal's d and 0.7 for a metal's p."}, "notes": ["Our DFT code projects the states on free atoms' orbitals, made orthogonal by Löwdin's method, and our own script averages over energy, so counts and shares are approximate.", "A shell's centre is the mean energy of the middle 80% of its filled states, over all its element's atoms, and its marks are the means around their 10% and 90% points. Its count includes its share of the bonds, so a formally empty shell has one too.", "What a shell has below the lowest energy that is counted, as in the 2s bands of N, O and F, is left out, so its count can be short.", "Energies are from the valence-band top, and states are counted down to −12 eV. A shell may have gaps between its marks, so its centre is a mean and needn't be a level. Weight in a distant band can pull a mark far out, and the centre too.", "In reality the 5f states of Am are much changed by spin–orbit coupling and by correlation, which are left out, so their figures are only a rough guide.", "The shares of the highest filled and the lowest empty state are means over any states that are degenerate with them. Those within 0.3 eV can differ, since a flatter band nearby can outweigh that state.", "The rest of the states lies in shells that aren't named, such as most elements' outer s, or in no orbital, as between the atoms. Most metals' empty p shells aren't projected on, so their neighbours' counts and shares take in part of that weight.", "The d shell of Am is wide enough to take in part of the neighbours' states, so its weight in the filled states can be too high.", "These states are calculated without spin–orbit coupling, which would split Ta 5d, and could mix or swap the make-up of the band edges.", "The remaining notes are on the crystal's structure and ground state.", "Nearly all the compounds of Am from which the hull is built are copies of like elements' compounds, so a missing competing phase is likelier than usual.", "A partly filled 5f shell has several states in r²SCAN, and a calculation can end in one that is up to 0.1 eV per atom above the lowest, with another gap and another ranking of the magnetic orders. In our tests against measurement, r²SCAN bound trivalent americium too weakly, by about 0.8 eV for each Am atom, and tetravalent by 0.4. So it can make americium divalent where it really isn't.", "The ground state's moments on americium are the spins alone, without the orbital moments that spin–orbit coupling brings. In trivalent americium, the usual kind, the orbital moment cancels the spin, so americium may really have no moment.", "r²SCAN puts the filled 5f levels of americium too high and the empty ones too low, so the real gap may be much wider than r²SCAN's, as it was by 1.5 to 2 eV in our tests of three dioxides.", "The ground state's two gaps alone don't show whether spin–orbit coupling has inverted the bands.", "With spin–orbit coupling a gap in r²SCAN is usually too narrow, unless the bands are inverted, so it needn't be nearer the real one than the gap without.", "r²SCAN can choose the wrong magnetic order, or give one to a crystal that really has none."], "caution": "The crystal's structure or ground state is in some doubt; see the notes after the results.", "values": {"filled_shells": {"Am 6d": {"electrons_per_atom": 1.0, "centre_eV": -5.35, "lower_mark_eV": -7.3, "upper_mark_eV": -0.9}, "Am 5f": {"electrons_per_atom": 6.8, "centre_eV": -0.41, "lower_mark_eV": -1.0, "upper_mark_eV": -0.2}, "Ta 5d": {"electrons_per_atom": 2.5, "centre_eV": -6.52, "lower_mark_eV": -7.4, "upper_mark_eV": -1.9}, "O 2p": {"electrons_per_atom": 4.8, "centre_eV": -5.5, "lower_mark_eV": -7.1, "upper_mark_eV": -4.3}}, "shares_within_0.3_eV_of_the_valence_band_top_percent": {"Am 5f": 94, "O 2p": 4, "Am 6d": 2, "Ta 5d": 1, "the rest": 1}, "shares_within_0.3_eV_of_the_conduction_band_bottom_percent": {"Am 6d": 32, "Ta 5d": 32, "Am 5f": 23, "O 2p": 9, "the rest": 3}, "shares_of_the_highest_filled_state_percent": {"Am 5f": 91, "O 2p": 6, "Am 6d": 1, "the rest": 1}, "shares_of_the_lowest_empty_state_percent": {"Am 6d": 36, "Ta 5d": 28, "Am 5f": 25, "O 2p": 7, "the rest": 3}}, "structure": {"cell": {"a": 9.647, "c": 11.571}, "sites": [["Na", "6a", 0, 0, 0.25], ["Am", "18e", 0.3505, 0, 0.25], ["Ta", "6b", 0, 0, 0], ["O", "36f", 0.0214, 0.1799, 0.3984]], "relaxed_in": "r²SCAN", "starting_structure": "a guess, made by putting other elements into another crystal's structure, with its cell estimated from like compounds, by learned potentials and a fit to DFT's volumes"}, "ground_state": {"method": "r²SCAN", "program": "our DFT code", "energy_above_hull_meV_per_atom": 12, "magnetic_order": "antiferromagnetic"}, "notes_on_the_results": {"notes": ["The remaining notes are on the crystal's structure and ground state.", "In its magnetic order, a distortion strains the crystal by up to 0.2% and shifts atoms by up to 0.01 Å, which is averaged out in the structure that is given."]}, "run_times": {"this_property": ["Our DFT code, r²SCAN single point with density of states (22 atoms, 5×5×5 k-mesh, 8×8×8 k-mesh for the density of states, spin-polarised): 5.1 min on 16 vCPUs (Intel Xeon)."]}}